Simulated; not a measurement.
{"formula": "Ag3Te", "space_group": "I4/mmm", "property": "plasma frequency and Fermi velocity", "method": {"name": "r²SCAN", "program": "The DFT code and BoltzTraP2 26.3.1", "known_error": "In our tests on 28 metals, its plasma frequencies missed the measured ones by 13% in the median and were mostly too high, most of all in the magnets Fe and FeSn, at 1.7 and 2.6 times the measured."}, "notes": ["BoltzTraP2 interpolated the bands from 302 irreducible k-points. The sums over the Fermi surface are at 300 K, without spin–orbit coupling. The plasma frequency is Drude's, unscreened. All electrons are taken to have one mean free path λ, which isn't calculated. Correlations that make electrons heavier are left out."], "values": {"plasma_frequency_eV": 3.12, "rms_fermi_velocity_1e5_m_per_s": 7.06, "resistivity_times_mean_free_path_1e-16_ohm_m2": 38.2, "lowest_plasma_frequency_eV": 2.95, "highest_plasma_frequency_eV": 3.2, "resistivity_times_mean_free_path_along_best_axis_1e-16_ohm_m2": 36.2, "resistivity_times_mean_free_path_along_worst_axis_1e-16_ohm_m2": 43.1}, "structure": {"cell": {"a": 4.353, "c": 17.464}, "sites": [["Ag", "4c", 0, 0.5, 0], ["Ag", "4d", 0, 0.5, 0.25], ["Ag", "4e", 0, 0, 0.1072], ["Te", "4e", 0, 0, 0.3639]], "relaxed_in": "r²SCAN", "starting_structure": "a calculated one from the Alexandria database"}, "ground_state": {"method": "r²SCAN", "program": "dft", "energy_above_hull_meV_per_atom": 105, "magnetic_order": "none"}, "notes_on_the_results": {"notes": ["The plasma frequency is 3.20 eV in the ab plane and 2.95 along c, with a root mean square of 3.12. On their own k-mesh, these sums have 0.15 states per eV and atom at the Fermi level.", "The resistivity times λ is 36.2 × 10⁻¹⁶ Ω m² in the ab plane and 43.1 along c, with a harmonic mean of 38.2."]}, "run_times": {"this_property": ["r²SCAN single point with band energies (8 atoms, 243 k-points, bands at 60 k-points): 24 s on 4 vCPUs (Intel Xeon).", "r²SCAN single point with band energies, 4 runs (8 atoms, 243 k-points): from 10 s (bands at 157 k-points) to 16 s (bands at 320 k-points) on 16 vCPUs (Intel Xeon), summing to 52 s.", "BoltzTraP2, band interpolation and Boltzmann transport, 3 runs (8 atoms, 2 bands): from 4 s (60 irreducible k-points) to 4 s (302 irreducible k-points) on 4 vCPUs (AMD EPYC), summing to 12 s.", "Together these used 16 vCPU-minutes."]}}